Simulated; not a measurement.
{"formula": "MgZn3Se4", "space_group": "P-43m", "property": "core-level binding energy in X-ray photoemission", "of": {"line": "Mg 2p3/2"}, "method": {"name": "HSE06 without the valence electrons' spin–orbit coupling, with a core electron taken out of one atom in a supercell of 32 atoms, and the valence electrons relaxed (ΔSCF)", "program": "dft", "known_error": "In our tests without moments, this calculation in HSE06 missed 25 measured lines of B to Ti by 0.45 eV on average, mostly on the low side."}, "notes": ["The hole leaves the supercell charged. The DFT code adds 0.40 eV for its periodic images, with the electrons' permittivity of 5.8 that it gives in r²SCAN.", "Counted from the valence band's top, an energy tells as much of that top as of the atom's charge, and a spectrum that is counted from the Fermi level would lie higher.", "The energies are the calculation's own, with no measured line to set their scale. In the supercell, the DFT code's search for a lower state of the electrons was off. Satellites, vibrations and surfaces are left out.", "The remaining notes are on the crystal's structure and ground state.", "The gap in r²SCAN is typically 20 to 30% too narrow, by our tests."], "structure": {"cell": {"a": 5.738}, "sites": [["Mg", "1a", 0, 0, 0], ["Zn", "3c", 0, 0.5, 0.5], ["Se", "4e", 0.2562, 0.2562, 0.2562]], "relaxed_in": "r²SCAN", "starting_structure": "an ordered model of a disordered alloy, made by putting other elements into a structure from the Materials Project or the Crystallography Open Database and relaxing it with the learned potential PET-OMat"}, "values": {"binding_energy_from_the_valence_band_top_eV": 49.02, "counted_from": "the valence band's top"}, "ground_state": {"method": "r²SCAN", "program": "dft", "energy_above_hull_meV_per_atom": 14, "magnetic_order": "none"}, "notes_on_the_results": {"notes": ["The same calculation in plain r²SCAN gives 50.75 eV. Part of that difference is the core's own, and alike in all of the element's crystals."]}, "run_times": {"this_property": ["HSE06 single point (8 atoms, 32 k-points): 9 s on 16 vCPUs (AMD EPYC).", "r²SCAN DFPT permittivity and Born charges with their ground state (8 atoms, 5×5×5 k-mesh, 5×5×5 k-mesh for the density and further k-points of its own for the field's response): 28 s on 4 vCPUs (AMD EPYC).", "pydefect, image-charge correction: 2 s on 4 vCPUs (AMD EPYC).", "HSE06 ΔSCF core-level binding energy from a ground state and a spin-polarised core-hole run (32 atoms, 2×2×2 k-mesh): 5.0 min on 16 vCPUs (AMD EPYC).", "r²SCAN single point (8 atoms, 32 k-points): 4 s on 4 vCPUs (AMD EPYC).", "r²SCAN ΔSCF core-level binding energy from a ground state and a spin-polarised core-hole run (32 atoms, 2×2×2 k-mesh): 25 s on 16 vCPUs (AMD EPYC).", "Together these used 91 vCPU-minutes."]}}